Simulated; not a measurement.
{"formula": "BaGe2", "space_group": "Pnma", "property": "point defect", "of": {"defect": "Si on Ge's site", "site": ["Ge", "8d", 0.1933, 0.0647, 0.6482]}, "method": {"name": "r²SCAN supercell at one k-point, searched from several starting structures in PBEsol, corrected for its size, and set against HSE06's band edges", "program": "VASP 6.6.1, with our DFT code for the band edges and the permittivity, and pydefect 0.10.1 for the correction", "known_error": "This sort of defect wasn't checked systematically, but donors' levels deeper than 0.1 eV were 0.4 eV from measured ones on average, and anion vacancies' 0.6 eV; formation energies were 0.5 eV off for Schottky and Frenkel pairs, nearly all in halides, and a like calculation of neutral oxygen vacancies was 0.8 eV off."}, "notes": ["An electron that might trap itself beside it wasn't sought. Only the nearest neighbours are listed, so longer bonds may be left out."], "values": {"host_band_gap_eV": 0.99, "stable_charges": [0], "transition_levels": [], "formation_energy_with_fermi_level_at_valence_band_top_eV": {"0": 0.07}, "formation_energy_with_fermi_level_in_mid_gap_eV": 0.07, "growth_for_these_energies": {"favours_the_defect": "most", "chemical_potentials_from_elements_at_0_K_eV": {"Si": 0.0, "Ge": -0.26}, "in_equilibrium_with": ["solid BaSi₂ from the Materials Project"]}}, "structure": {"cell": {"a": 9.181, "b": 6.844, "c": 11.704}, "sites": [["Ba", "4c", 0.0137, 0.25, 0.1918], ["Ba", "4c", 0.3457, 0.25, 0.9057], ["Ge", "4c", 0.1955, 0.25, 0.4608], ["Ge", "4c", 0.422, 0.25, 0.5908], ["Ge", "8d", 0.1933, 0.0647, 0.6482]], "relaxed_in": "r²SCAN", "starting_structure": "a calculated one from the Materials Project"}, "ground_state": {"method": "r²SCAN", "program": "our DFT code", "energy_above_hull_meV_per_atom": 0, "magnetic_order": "none"}, "notes_on_the_results": {"notes": ["Charges from +2 to −2 were calculated, in a supercell of 48 atoms whose images lie 11.5 Å apart. There, at one mean-value k-point, away from Γ, VASP relaxed 17 defect structures with PBEsol, and then, with r²SCAN, the best at each charge that the defect held. A relaxation stops, often at its first step in the second functional, once it is predicted to gain under 4 meV more in the first or 8 meV in the second, and that gain is counted. One that runs out of steps may have up to 50 meV left. The size correction (after Kumagai and Oba) uses a static permittivity of 18.2 to 19.6 by axis. Of three sites it is on the one that is lowest at a charge of 0, by 0.01 and 0.04 eV in PBEsol. Its other charges were started only there, and on another site its levels may differ.", "Aligned by the mean electrostatic potential, HSE06's valence-band top lies 0.11 eV below r²SCAN's, and its conduction-band bottom 0.08 eV above r²SCAN's, whose gap is 0.80 eV with the supercell's settings. Unless it is said below, a deep level stays put while those edges move, so its depth changes by that edge's shift.", "The defect is neutral at every Fermi level, with no level in the gap.", "At a charge of 0, it has 3 Ge at 2.47 Å, where Ge had 3 Ge at 2.54 Å.", "The remaining notes are on the crystal's structure and ground state.", "At its size, the gap in r²SCAN is typically 20 to 40% too narrow, by our tests, and can be under half the real one."]}, "run_times": {"this_property": ["Our DFT code, r²SCAN single point (24 atoms, 18 k-points): 90 s on 4 vCPUs (AMD EPYC 7R43).", "Our DFT code, HSE06 single point with band energies (24 atoms, 18 k-points, bands at 3 k-points): 4.5 min on 32 vCPUs (AMD EPYC).", "Our DFT code, r²SCAN single point with band energies (24 atoms, 32 k-points, bands at 4 k-points): 45 s on 4 vCPUs (Intel Xeon 6975P-C).", "Our DFT code, r²SCAN DFPT Γ-point phonons, permittivity and Born charges with their ground state (24 atoms, 36 k-points, further k-points of its own for the field's response): 10 min on 16 vCPUs (AMD EPYC).", "pydefect, finite-size charge corrections, 12 runs: 2 to 3 s each on 4 vCPUs (AMD EPYC), summing to 25 s.", "Its runs, timed or not, include those on the perfect crystal, and any on an element, but not those behind its hull of competing phases."]}}